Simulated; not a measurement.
{"material": "amorphous Hf₀.₈Si₀.₂O₁.₄₅N₀.₃₆ on 4H-SiC", "family": "amorphous insulators on GaN and silicon carbide", "design": {"channel": "4H-SiC", "host": "Hf", "guest": "Si", "share": 0.2, "nitrogen": 0.2}, "what": "one cell of amorphous Hf₀.₈Si₀.₂O₁.₄₅N₀.₃₆", "formula": "Hf28N12O52Si7", "method": "Quenched from the melt with the learned potential PET-MAD, which also gave the vibrations, and relaxed with its cell in r²SCAN (our DFT code). The gap with vibrations is from one snapshot, so its difference from the gap at rest is noisy. A gap is at Γ. It passes over one filled level for every 20 anions, and up to as many empty ones that are spread over fewer than ten atoms. The optical permittivity is from r²SCAN in VASP.", "check_against_measurements": {"summary": "Barriers for holes were compared with 18 photoemission values from three groups, mostly of simple oxides on GaN. A change of insulator within one group's values was 0.63 eV off, against 1.03 eV for predicting no change, but among the metal oxides alone it was hardly better than predicting no change. Barriers for electrons failed the same check (1.6 eV off, no better than no change), and oxynitrides, the interface's own dipole and the other properties are unchecked.", "properties": {"barrier for holes": {"bar": "missed, with an error in a change of 0.63 eV, where 0.5 was allowed and predicting no change gives 1.03", "least_change_taken_as_resolved": "0.65 eV"}}, "failed": {"barrier for electrons": "an error in a change of 1.63 eV, against a bar of 0.50 and 1.60 for predicting no change"}}, "known_limit": "Against 12 measured cases on GaN and SiC, ten of this method's conduction edges were within about 0.8 eV, as often high as low. MgO's was about 3 eV too low, and that of an oxide of Al and Ti 1.5 eV too high. So a change in the barrier for electrons between insulators was no better than predicting none.", "caveats": ["By our own rule, a cell is partly crystallised if its cations' strongest Bragg peak is over half a perfect crystal's. Glassy ones have 0.15 to 0.4 of it, and some lie between.", "The hybrid's gaps of these glasses can miss those of real films by about 2 eV either way. Silica's is 9.9 eV against a measured 8.9 (Afanas'ev and Stesmans, 2000), and MgO's barriers on GaN are 2.3 eV for holes and 0.1 for electrons, against a measured 1.2 and 2.8 (Supardan and colleagues, 2019)."], "quench_ps": 14.1, "partly_crystallised": false, "density_g_cm3": 7.767, "optical_permittivity_zz": 4.148, "gap_ev": {"r2scan": 3.825, "hse06": 4.765, "dielectric_dependent_pbe0": 5.45, "dielectric_dependent_pbe0_with_vibrations": 5.296}, "cations": {"Hf": {"anions_around": 6.107, "median_bond_angstrom": 2.119}, "Si": {"anions_around": 4.0, "median_bond_angstrom": 1.654}}, "largest_force_left_ev_angstrom": 0.049, "structure_from_learned_potential": {"lattice_angstrom": [[10.989, 0.0, 0.0], [0.0, 10.989, 0.0], [0.0, 0.0, 10.989]], "sites_fractional": [["O", 0.054, 0.8701, 0.3806], ["Hf", 0.103, 0.0171, 0.8018], ["Hf", 0.6556, 0.8668, 0.1318], ["O", 0.0711, 0.5066, 0.7091], ["N", 0.2415, 0.8007, 0.5705], ["O", 0.6555, 0.2614, 0.8173], ["O", 0.2215, 0.3037, 0.6126], ["Hf", 0.4899, 0.1006, 0.1657], ["O", 0.4208, 0.0881, 0.812], ["O", 0.5941, 0.4844, 0.773], ["Hf", 0.2954, 0.7661, 0.7569], ["O", 0.1897, 0.8707, 0.1784], ["O", 0.1944, 0.6566, 0.8817], ["O", 0.4487, 0.7491, 0.4375], ["N", 0.4262, 0.4748, 0.1715], ["Hf", 0.1695, 0.2103, 0.4703], ["O", 0.6768, 0.9819, 0.7406], ["O", 0.093, 0.177, 0.064], ["Hf", 0.5677, 0.1714, 0.4672], ["O", 0.4423, 0.7218, 0.8683], ["O", 0.6743, 0.7363, 0.7201], ["Hf", 0.5912, 0.6066, 0.4017], ["O", 0.967, 0.6262, 0.3067], ["O", 0.8103, 0.1813, 0.0072], ["Si", 0.8907, 0.8689, 0.9236], ["O", 0.6244, 0.4851, 0.0068], ["O", 0.4337, 0.5199, 0.4601], ["N", 0.9828, 0.2238, 0.4353], ["Hf", 0.8362, 0.3586, 0.3759], ["Si", 0.0097, 0.5412, 0.5799], ["Hf", 0.2295, 0.4922, 0.7991], ["Si", 0.3055, 0.4608, 0.0811], ["O", 0.1518, 0.0839, 0.313], ["O", 0.7974, 0.8214, 0.2287], ["O", 0.6856, 0.4757, 0.3154], ["O", 0.7155, 0.7321, 0.4549], ["O", 0.4489, 0.8654, 0.6913], ["Hf", 0.8846, 0.7702, 0.3707], ["O", 0.7609, 0.931, 0.9672], ["O", 0.4844, 0.9207, 0.2163], ["O", 0.381, 0.362, 0.7874], ["Hf", 0.7405, 0.374, 0.678], ["Hf", 0.6994, 0.8718, 0.5879], ["O", 0.5745, 0.9839, 0.4991], ["O", 0.5482, 0.6939, 0.2212], ["Hf", 0.909, 0.1117, 0.5587], ["Hf", 0.0419, 0.2159, 0.2315], ["O", 0.1266, 0.5277, 0.4829], ["Hf", 0.3559, 0.2028, 0.6893], ["Si", 0.3757, 0.0146, 0.9332], ["O", 0.645, 0.4933, 0.5539], ["Hf", 0.5759, 0.8462, 0.8451], ["O", 0.1952, 0.1732, 0.8495], ["N", 0.6678, 0.0504, 0.1615], ["Hf", 0.7346, 0.6186, 0.8523], ["Si", 0.2213, 0.1957, 0.998], ["O", 0.5423, 0.2543, 0.0574], ["N", 0.6453, 0.7307, 0.9831], ["O", 0.3374, 0.0953, 0.5326], ["N", 0.505, 0.2761, 0.6016], ["Hf", 0.393, 0.9148, 0.5241], ["Hf", 0.0568, 0.8557, 0.5802], ["O", 0.5053, 0.9543, 0.9791], ["Si", 0.7817, 0.1482, 0.1491], ["N", 0.3331, 0.1053, 0.0491], ["Hf", 0.1787, 0.7909, 0.0104], ["O", 0.296, 0.9161, 0.3645], ["Hf", 0.532, 0.3618, 0.9093], ["Hf", 0.5719, 0.3679, 0.2034], ["O", 0.8724, 0.737, 0.8633], ["Hf", 0.4763, 0.4578, 0.6307], ["Hf", 0.1079, 0.5136, 0.2893], ["Hf", 0.3742, 0.7794, 0.2545], ["N", 0.8648, 0.925, 0.5314], ["O", 0.7404, 0.2368, 0.4903], ["N", 0.3272, 0.5824, 0.6787], ["O", 0.2442, 0.6518, 0.3184], ["Hf", 0.4964, 0.6285, 0.0384], ["O", 0.3417, 0.7255, 0.0849], ["N", 0.0805, 0.052, 0.6191], ["Hf", 0.7656, 0.1111, 0.8499], ["N", 0.502, 0.2239, 0.3062], ["N", 0.2593, 0.9164, 0.8944], ["O", 0.7495, 0.2761, 0.2244], ["O", 0.1772, 0.5231, 0.1205], ["Hf", 0.2878, 0.6332, 0.4951], ["O", 0.0096, 0.8601, 0.0091], ["O", 0.2581, 0.3368, 0.0119], ["O", 0.8291, 0.4775, 0.7849], ["O", 0.9665, 0.3882, 0.249], ["O", 0.9713, 0.6865, 0.5604], ["O", 0.8948, 0.4523, 0.5364], ["O", 0.0977, 0.8384, 0.7541], ["Si", 0.1622, 0.9377, 0.3051], ["O", 0.3699, 0.5113, 0.9513], ["O", 0.9049, 0.1031, 0.2165], ["O", 0.1801, 0.3274, 0.3281], ["O", 0.9245, 0.9934, 0.8356], ["O", 0.8491, 0.2022, 0.7079]]}, "structure_after_r2scan": {"lattice_angstrom": [[11.023, 0.112, -0.135], [0.112, 10.809, 0.25], [-0.135, 0.25, 11.123]], "sites_fractional": [["O", 0.0533, 0.8696, 0.3766], ["Hf", 0.1041, 0.0185, 0.7969], ["Hf", 0.6527, 0.8663, 0.1294], ["O", 0.0758, 0.5004, 0.7084], ["N", 0.2419, 0.8002, 0.5682], ["O", 0.6577, 0.2626, 0.8154], ["O", 0.2184, 0.2982, 0.6073], ["Hf", 0.4887, 0.1044, 0.1674], ["O", 0.4115, 0.0775, 0.8087], ["O", 0.5993, 0.4917, 0.7798], ["Hf", 0.2937, 0.7639, 0.7563], ["O", 0.1895, 0.869, 0.1757], ["O", 0.1969, 0.6487, 0.8812], ["O", 0.4515, 0.7501, 0.4368], ["N", 0.4192, 0.47, 0.1722], ["Hf", 0.1656, 0.204, 0.4707], ["O", 0.6798, 0.9848, 0.7393], ["O", 0.0919, 0.189, 0.0662], ["Hf", 0.5715, 0.1743, 0.4677], ["O", 0.4416, 0.7235, 0.8713], ["O", 0.6686, 0.7382, 0.7233], ["Hf", 0.5938, 0.6095, 0.4073], ["O", 0.9653, 0.6232, 0.3152], ["O", 0.8055, 0.1834, 0.0068], ["Si", 0.8917, 0.8666, 0.9285], ["O", 0.6238, 0.4791, 0.0205], ["O", 0.4373, 0.5226, 0.4667], ["N", 0.9771, 0.2232, 0.4278], ["Hf", 0.8396, 0.3627, 0.3726], ["Si", 0.0136, 0.5378, 0.5786], ["Hf", 0.2319, 0.4844, 0.8036], ["Si", 0.3017, 0.4646, 0.0762], ["O", 0.1492, 0.0846, 0.3099], ["O", 0.7935, 0.815, 0.2293], ["O", 0.6802, 0.4733, 0.3216], ["O", 0.7181, 0.7344, 0.4597], ["O", 0.4427, 0.8659, 0.6895], ["Hf", 0.8859, 0.7704, 0.3731], ["O", 0.7656, 0.9338, 0.9713], ["O", 0.4836, 0.9197, 0.2135], ["O", 0.3883, 0.3545, 0.7871], ["Hf", 0.755, 0.3809, 0.6848], ["Hf", 0.7034, 0.8716, 0.5891], ["O", 0.5735, 0.9836, 0.5001], ["O", 0.5481, 0.6886, 0.2227], ["Hf", 0.903, 0.1166, 0.5576], ["Hf", 0.0347, 0.2175, 0.2282], ["O", 0.128, 0.5252, 0.4832], ["Hf", 0.3594, 0.2023, 0.6818], ["Si", 0.3692, 0.0131, 0.9367], ["O", 0.6506, 0.4976, 0.5618], ["Hf", 0.5689, 0.8531, 0.8406], ["O", 0.1824, 0.1778, 0.849], ["N", 0.6663, 0.0499, 0.1629], ["Hf", 0.7361, 0.6215, 0.8572], ["Si", 0.2131, 0.2042, 0.9921], ["O", 0.5423, 0.2548, 0.0593], ["N", 0.6463, 0.7312, 0.9814], ["O", 0.3331, 0.0936, 0.5304], ["N", 0.5022, 0.2771, 0.5955], ["Hf", 0.3924, 0.9131, 0.519], ["Hf", 0.0582, 0.8586, 0.5774], ["O", 0.5029, 0.951, 0.9808], ["Si", 0.7816, 0.1459, 0.1485], ["N", 0.3316, 0.1138, 0.0422], ["Hf", 0.1783, 0.7764, 0.0136], ["O", 0.2951, 0.9146, 0.3596], ["Hf", 0.5378, 0.3626, 0.9101], ["Hf", 0.5746, 0.3729, 0.2007], ["O", 0.8702, 0.7417, 0.8592], ["Hf", 0.4825, 0.4599, 0.6365], ["Hf", 0.1113, 0.5139, 0.2889], ["Hf", 0.3747, 0.7783, 0.2538], ["N", 0.8656, 0.9287, 0.5321], ["O", 0.7419, 0.2365, 0.4892], ["N", 0.3289, 0.5796, 0.682], ["O", 0.246, 0.6496, 0.3196], ["Hf", 0.4979, 0.6291, 0.0383], ["O", 0.345, 0.7254, 0.0859], ["N", 0.0797, 0.0551, 0.6136], ["Hf", 0.7693, 0.1107, 0.8516], ["N", 0.5059, 0.2233, 0.3041], ["N", 0.2539, 0.9129, 0.8997], ["O", 0.7559, 0.274, 0.2248], ["O", 0.1772, 0.5368, 0.1172], ["Hf", 0.2862, 0.6315, 0.4979], ["O", 0.007, 0.8402, 0.017], ["O", 0.2386, 0.3539, 0.9938], ["O", 0.8358, 0.4791, 0.7954], ["O", 0.9647, 0.3959, 0.2453], ["O", 0.9734, 0.6862, 0.5583], ["O", 0.8977, 0.4495, 0.5414], ["O", 0.1016, 0.8375, 0.7497], ["Si", 0.16, 0.9358, 0.2987], ["O", 0.3798, 0.507, 0.9508], ["O", 0.9086, 0.0939, 0.2104], ["O", 0.1761, 0.3289, 0.3272], ["O", 0.931, 0.9933, 0.8421], ["O", 0.8548, 0.2054, 0.7106]]}, "run_times": ["r²SCAN and HSE06 on the channel's crystal in our DFT code (8 atoms): 8 s on 16 vCPUs (Intel Xeon).", "melt, quench and vibrations of the glass with PET-MAD, 6 runs (99 atoms): 924 to 2,653 s each on 4 vCPUs (AMD EPYC, Intel Xeon).", "r²SCAN relaxation of the glass in our DFT code, 6 runs (99 atoms): 152 to 981 s each on 16 vCPUs (AMD EPYC, Intel Xeon).", "levels of the glass in our DFT code, once with HSE06 and twice with dielectric-dependent PBE0, 6 runs (99 atoms): 371 to 793 s each on 16 vCPUs (AMD EPYC, Intel Xeon).", "melt and quench of the insulator on the channel with PET-MAD, 10 runs (278 atoms): 1,328 to 3,536 s each on 16 vCPUs (AMD EPYC).", "r²SCAN relaxation of the stack in our DFT code, 10 runs (374 atoms): 224 to 483 s each on 16 vCPUs (AMD EPYC, Intel Xeon)."]}